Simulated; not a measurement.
{"formula": "Ca2Rh5Ga2Sb", "space_group": "P4/mbm", "property": "orbital make-up of the electronic states", "method": {"name": "r²SCAN, with Löwdin's projections of the states", "program": "our DFT code", "known_error": "In our tests on 61 crystals, our DFT code and VASP agreed within 0.05 eV on a centre and 1 point on a share nine times in ten, but another choice of orbitals often changes a share by 10 to 60% of itself, and typically moves a centre by 0.1 eV, or by 0.3 for an early metal's d and 0.7 for a metal's p."}, "notes": ["Our DFT code projects the states on free atoms' orbitals, made orthogonal by Löwdin's method, and our own script averages over energy, so counts and shares are approximate.", "A shell's centre is the mean energy of the middle 80% of its filled states, over all its element's atoms, and its marks are the means around their 10% and 90% points. Its count includes its share of the bonds, so a formally empty shell has one too.", "Energies are from the Fermi level, and states are counted down to −12 eV, or −17 for Ga 4s, Ga 4p, Sb 5s and Sb 5p. A shell may have gaps between its marks, so its centre is a mean and needn't be a level. Weight in a distant band can pull a mark far out, and the centre too.", "Densities of states are of both spins, and are converged to about 5%, except beside narrow peaks and in dips. Those at the Fermi level are averaged over about 0.1 eV, so beside a steep edge they take in its tail.", "The rest of the states lies in shells that aren't named, such as most elements' outer s, or in no orbital, as between the atoms. Most metals' empty p shells aren't projected on, so their neighbours' counts and shares take in part of that weight.", "The empty d shell of Ca is projected on for the shares, and not for the counts.", "The d shell of Ca is wide enough to take in part of the neighbours' states, so its weight at the Fermi level can be too high.", "These states are calculated without spin–orbit coupling, which would split Sb 5p."], "structure": {"cell": {"a": 9.858, "c": 3.497}, "sites": [["Ca", "4g", 0.1739, 0.6739, 0], ["Rh", "2c", 0, 0.5, 0.5], ["Rh", "8j", 0.067, 0.2056, 0.5], ["Ga", "4g", 0.3757, 0.8757, 0], ["Sb", "2a", 0, 0, 0]], "relaxed_in": "r²SCAN", "starting_structure": "a calculated one from the Alexandria database"}, "values": {"filled_shells": {"Rh 4d": {"electrons_per_atom": 8.6, "centre_eV": -2.1, "lower_mark_eV": -4.0, "upper_mark_eV": -0.8}, "Ga 4s": {"electrons_per_atom": 1.2, "centre_eV": -7.12, "lower_mark_eV": -8.3, "upper_mark_eV": -3.6}, "Ga 4p": {"electrons_per_atom": 2.2, "centre_eV": -3.1, "lower_mark_eV": -5.3, "upper_mark_eV": -0.8}, "Sb 5s": {"electrons_per_atom": 1.5, "centre_eV": -10.27, "lower_mark_eV": -11.2, "upper_mark_eV": -6.4}, "Sb 5p": {"electrons_per_atom": 3.3, "centre_eV": -4.01, "lower_mark_eV": -5.7, "upper_mark_eV": -1.1}}, "states_at_the_fermi_level_per_eV_per_atom": 0.37, "mean_states_per_eV_per_atom_in_ranges_from_the_fermi_level": {"−1.5 to 0 eV": 1.13, "−0.3 to 0 eV": 0.54, "0 to 0.3 eV": 0.31, "0 to 1.5 eV": 0.31}, "shares_at_the_fermi_level_percent": {"Rh 4d": 61, "Ga 4p": 12, "Sb 5p": 8, "Ca 3d": 7, "Sb 5s": 2, "Ga 4s": 1, "the rest": 10}, "states_at_the_fermi_level_per_eV_per_atom_of_its_element": {"Ca 3d": 0.13, "Rh 4d": 0.45, "Ga 4s": 0.021, "Ga 4p": 0.23, "Sb 5s": 0.059, "Sb 5p": 0.28}}, "ground_state": {"method": "r²SCAN", "program": "our DFT code", "energy_above_hull_meV_per_atom": 25, "magnetic_order": "none"}, "notes_on_the_results": {"notes": ["Within 1.5 eV of the Fermi level the density of states, per eV and atom and averaged over about 0.1 eV, is highest (2.20) at −1.45 eV. It stays above half of that from −2.98 to −1.02 eV, which reaches beyond those 1.5 eV. Within 1.5 eV of the Fermi level it is lowest (0.22) at +0.45 eV."]}, "run_times": {"this_property": ["Our DFT code, r²SCAN single point with density of states, 2 runs (20 atoms, 160 k-points, 931-point k-mesh for the density of states): 41 to 75 s each on 16 vCPUs (Intel Xeon).", "Of these, the runs added for the analysis of the shells (methods run: r²SCAN) used 11 vCPU-minutes.", "Of these, the runs added for the analysis of the Fermi level (methods run: r²SCAN) used 20 vCPU-minutes.", "A calculation may also rest on runs that weren't added for it."]}}